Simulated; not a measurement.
{"formula": "Cr3Ga4", "space_group": "C2/m", "property": "magnetic moments under pressure", "method": {"name": "r²SCAN, from cells of slightly less and more volume with the shape and atoms relaxed, at 0 K", "program": "dft", "known_error": "In our tests of r²SCAN on three strongly magnetic metals, the net moment's fall with pressure was within 12% of the measured one in two of them, but three times too small in YFe₂, and in 29 crystals whose d ln m/d ln V was 1 or more, another meta-GGA found no magnetic order in half, and typically differed by a factor of two in the rest."}, "notes": ["r²SCAN can give V, Cr or Mn moments that are too large, or that the real metal lacks, and may then make it far too soft. In one test, on ten metals in which a third or more of the atoms were of those elements and had at least 1 μB, three bulk moduli were 24 to 43% below the measured ones, and the rest within 18%.", "The remaining notes are on the crystal's structure and ground state.", "r²SCAN puts the magnetic metals Cr, Fe and Co too low in energy beside many of their compounds, so one that has been made can seem unstable, most of all where that element is among its competing phases.", "r²SCAN can give a metal moments that are too large, or that the real one lacks, and can choose the wrong order.", "r²SCAN's large moments on Cr made several metals' volumes over 5% too large in our tests."], "caution": "The crystal's structure or ground state is in some doubt; see the notes after the results.", "structure": {"cell": {"a": 10.493, "b": 7.911, "c": 8.192, "beta": 106.8}, "sites": [["Cr", "2a", 0, 0, 0], ["Cr", "4i", 0.2344, 0, 0.6443], ["Cr", "4i", 0.5073, 0, 0.6925], ["Cr", "8j", 0.1373, 0.2014, 0.8401], ["Ga", "4i", 0.0494, 0, 0.3497], ["Ga", "4i", 0.2572, 0, 0.1025], ["Ga", "8j", 0.1077, 0.2853, 0.1488], ["Ga", "8j", 0.1408, 0.2989, 0.5335]], "relaxed_in": "r²SCAN", "starting_structure": "a measured one from the Crystallography Open Database"}, "values": {"log_moment_slope_with_log_volume": 1.16, "hydrostatic_bulk_modulus_GPa": 75.1}, "ground_state": {"method": "r²SCAN", "program": "dft", "energy_above_hull_meV_per_atom": 49, "magnetic_order": "antiferromagnetic"}, "notes_on_the_results": {"notes": ["With 2% less and more volume (steps of 0.02 in ln V), and the shape and atoms relaxed, in the same magnetic order, the pressure changes by +1.58 and −1.43 GPa, which is a bulk modulus of 75.1 GPa. Each 1% of volume changes a by 0.32%, b by 0.36% and c by 0.33%, and the angles too.", "The integral of the spin density's size, which is 1.55 μB per atom, changes by −2.37% when squeezed and by +2.28% when stretched, so d ln m/d ln V is 1.16.", "The remaining notes are on the crystal's structure and ground state.", "Its volume ends 7% larger than in the measured structure from which it began, which is beyond the usual error."]}, "run_times": {"this_property": ["r²SCAN relaxation in a fixed cell, 7 runs (42 atoms, 162 k-points, spin-polarised): from 3.3 min (5 steps) to 7.0 min (6 steps) on 16 vCPUs (AMD EPYC), summing to 32 min."]}}